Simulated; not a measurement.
{"formula": "Sb2SeBr", "space_group": "R-3m", "property": "band gap", "method": {"name": "HSE06, without phonons or spin–orbit coupling, but for the values that name the coupling", "program": "dft", "known_error": "In our tests on 27 semiconductors to which it gave under 1 eV, HSE06 missed the measured gap by 0.2 eV on average."}, "notes": ["The change that spin–orbit coupling makes to the gap is from HSE06 made self-consistent with it.", "In our tests on 16 gaps under 4 eV, HSE06 with the coupling was 0.2 eV narrower than measured on average, and it can be 1 eV narrower in an ionic crystal.", "Coordinates of k are in the reciprocal axes of the conventional cell."], "caution": "Some of these results are doubtful; see the notes after them.", "values": {"band_gap_eV": 0.21, "gap_type": "direct", "valence_top_at": "zone-boundary point k = (0, 0, 1.5)", "conduction_bottom_at": "zone-boundary point k = (0, 0, 1.5)", "least_direct_gap_eV": 0.21, "band_gap_with_spin_orbit_eV": 0.0}, "structure": {"cell": {"a": 4.064, "c": 52.358}, "sites": [["Sb", "6c", 0, 0, 0.0562], ["Sb", "6c", 0, 0, 0.1821], ["Se", "6c", 0, 0, 0.3058], ["Br", "6c", 0, 0, 0.4256]], "relaxed_in": "r²SCAN+rVV10", "starting_structure": "a calculated one, made by putting other elements into a structure from the Materials Project or the Crystallography Open Database and relaxing it with the learned potential PET-OMat"}, "ground_state": {"method": "r²SCAN+rVV10", "program": "dft", "energy_above_hull_meV_per_atom": 53, "band_gap_eV": 0.13, "band_gap_with_spin_orbit_eV": 0.0, "magnetic_order": "none"}, "notes_on_the_results": {"notes": ["With the coupling, any gap is under 0.05 eV."]}, "run_times": {"this_property": ["HSE06 single point with band energies, 5 runs (8 atoms): from 24 s (64 k-points, bands at 1 k-point) to 49 s (100 k-points, bands at 1 k-point) on 16 vCPUs (Intel Xeon), summing to 3.0 min.", "HSE06+SOC single point with band energies (8 atoms, 64 k-points, bands at 1 k-point): 1.7 min on 32 vCPUs (Intel Xeon).", "Together these used 1.7 vCPU-hours."]}}